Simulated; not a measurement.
{"formula": "Fe2Co4AlSi", "space_group": "R-3m", "property": "magnetic moments under pressure", "method": {"name": "r²SCAN, from cells of slightly less and more volume with the shape and atoms relaxed, at 0 K", "program": "dft", "known_error": "In our tests of r²SCAN on three strongly magnetic metals, the net moment's fall with pressure was within 12% of the measured one in two of them, but three times too small in YFe₂, and in 29 crystals whose d ln m/d ln V was 1 or more, another meta-GGA found no magnetic order in half, and typically differed by a factor of two in the rest."}, "notes": ["The remaining notes are on the crystal's structure and ground state.", "r²SCAN can give a metal moments that are too large, or that the real one lacks, and can choose the wrong order."], "values": {"log_moment_slope_with_log_volume": 0.3, "hydrostatic_bulk_modulus_GPa": 219}, "structure": {"cell": {"a": 3.979, "c": 19.494}, "sites": [["Fe", "6c", 0, 0, 0.2507], ["Co", "6c", 0, 0, 0.1273], ["Co", "6c", 0, 0, 0.3775], ["Al", "3a", 0, 0, 0], ["Si", "3b", 0, 0, 0.5]], "relaxed_in": "r²SCAN", "starting_structure": "a guess, made by putting other elements into another crystal's structure, and relaxing or resizing it with learned potentials"}, "ground_state": {"method": "r²SCAN", "program": "dft", "energy_above_hull_meV_per_atom": 0, "magnetic_order": "ferromagnetic"}, "notes_on_the_results": {"notes": ["With 2% less and more volume (steps of 0.02 in ln V), and the shape and atoms relaxed, in the same magnetic order, the pressure changes by +4.58 and −4.18 GPa, which is a bulk modulus of 219 GPa. Each 1% of volume changes a by 0.33% and c by 0.34%.", "The integral of the spin density's size, which is 1.58 μB per atom, changes by −0.60% when squeezed and by +0.60% when stretched, so d ln m/d ln V is 0.30. The net moment doesn't change."]}, "run_times": {"this_property": ["r²SCAN relaxation in a fixed cell, 5 runs (8 atoms, 1,323 k-points, spin-polarised): from 11 s (1 step) to 25 s (4 steps) on 16 vCPUs (AMD EPYC), summing to 88 s."]}}